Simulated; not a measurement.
{"formula": "Fe3Co2", "space_group": "R-3m", "property": "optical response and colour of a metal", "method": {"name": "r²SCAN", "program": "dft", "known_error": "In our tests on 21 metals, its reflectance near 633 nm missed the measured one by 4 percentage points in the median, but by 19 to 28 in copper, TiN and AuAl₂, and in an earlier test by 38 in VN."}, "notes": ["The spectrum is that of independent particles, without local fields or spin–orbit coupling. The free electrons' damping isn't calculated, but taken as 0.1 eV. The transitions between bands are smeared by 0.1 eV, and their lifetimes, which would smooth peaks and dips, are left out.", "A reflectance is a flat surface's at normal incidence, and the colour is that of its mirror reflection in daylight. They and ε are means over polarisations. The film is free-standing and has that mean ε, and the sunlight is AM1.5G. The sphere is far smaller than the wavelength, and a value for a range is a mean over photon energy. The dip is the lowest clear local minimum from 390 to 750 nm, and its place is only rough.", "These are the figures of the magnetic order that is given, and can change much with that order. The plasma energy and colour can be far off if the moments are false.", "The lowest plasmon is taken as the first energy at which ε₁ rises through zero with an ε₂ under 2, or under 5 if that zero is sharp. The strongest peak of energy loss can lie far higher.", "The remaining notes are on the crystal's structure and ground state.", "r²SCAN puts the magnetic metals Cr, Fe and Co too low in energy beside many of their compounds, so one that has been made can seem unstable, most of all where that element is among its competing phases.", "r²SCAN can give a metal moments that are too large, or that the real one lacks, and can choose the wrong order."], "caution": "The crystal's structure or ground state is in some doubt; see the notes after the results.", "structure": {"cell": {"a": 4.015, "c": 12.312}, "sites": [["Fe", "3a", 0, 0, 0], ["Fe", "6c", 0, 0, 0.2031], ["Co", "6c", 0, 0, 0.4005]], "relaxed_in": "r²SCAN", "starting_structure": "a calculated one from the Alexandria database"}, "values": {"unscreened_plasma_energy_of_free_electrons_eV": 7.06, "polarisation_of_plasmon_and_onset": "none, as they are those of the mean ε", "lowest_plasmon_eV": 6.9, "interband_onset_eV": null, "reflectance_percent": {"450 nm": 51, "550 nm": 49, "633 nm": 53, "650 nm": 54}, "permittivity_at_633_nm": {"ε1": -1.9, "ε2": 16}, "dip_in_reflectance": {"wavelength_nm": 530, "reflectance_percent": 48}, "interband_ε2": {"0.5 eV": 21, "0.75 eV": 19, "1 eV": 18, "1.25 eV": 17, "1.5 eV": 18, "2 eV": 15, "3 eV": 17, "5 eV": 5.2}, "plasmonic_quality_−ε1/ε2_at_633_nm": 0.12, "colour_CIELAB": {"L*": 76, "a*": 3, "b*": -1, "C*": 3}, "sunlight_absorbed_by_an_opaque_piece_percent": 37, "daylight_through_a_10_nm_film_percent": 27, "width_of_hyperbolic_range_eV": 0.0, "absorption_of_a_small_sphere_in_water_um2_per_um3": {"400 to 700 nm": 15, "700 to 1350 nm": 6.0}, "mean_interband_ε2_from_800_to_2500_nm": 18}, "ground_state": {"method": "r²SCAN", "program": "dft", "energy_above_hull_meV_per_atom": 33, "magnetic_order": "ferromagnetic"}, "notes_on_the_results": {"notes": ["The free electrons' plasma energy is 7.06 eV (7.0 across c and 7.2 along c). The mean ε₁ first rises through zero at 2.13 eV, but with an ε₂ of 16 that is too damped to count as a plasmon. The lowest zero that is sharp, or has little loss, is the plasmon at 6.90 eV. By axis, the lowest plasmons are: 6.90 eV (a zero at 2.18 eV is too damped) across c and none under 8 eV (a zero at 1.91 eV is too damped) along c.", "Up to 8 eV, the mean ε₂ of the transitions between bands has local peaks of 19 at 3.3 eV and 6.4 at 7.6 eV. It is already over 1 at 0.3 eV, the lowest energy that is looked at, so no onset is given. A clear window, in which it stays under 1 just above the plasmon, is looked for only where the plasmon lies under 5 eV.", "At 633 nm, by axis, ε is −3.1 + 15i across c and 0.56 + 17i along c. Depending on the polarisation, it reflects 54% across c and 50% along c, a contrast of 4 points.", "The absorption of a small sphere of it in water has no strong, clear peak between 0.5 and 5 eV, but rises to 94 μm² per μm³ by 5 eV. The sphere's plasmon needs ε₁ near −3.5 and a small ε₂.", "From 2.59 eV to 2.98 eV, ε₁ is negative for one polarisation and positive for another, and that is the widest of several such stretches. But to count as hyperbolic it has to be larger in size than ε₂ in both, and no such range is 0.05 eV wide. Within that stretch it comes nearest at 2.68 eV, where ε is 1.6 + 17i across c and −0.80 + 19i along c.", "The remaining notes are on the crystal's structure and ground state.", "Another structure of this formula, one from Alexandria in space group I4/mmm, lies 30 meV per atom below the crystal."]}, "run_times": {"this_property": ["r²SCAN single point with independent-particle optics (5 atoms, 1,600 k-points, 45 empty bands, spin-polarised): 20 min on 4 vCPUs (AMD EPYC)."]}}